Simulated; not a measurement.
{"formula": "NiSi", "space_group": "Pnma", "property": "the elastic constants, and the bulk, shear and Young's moduli", "method": {"name": "small strains, starting from the crystal as relaxed in revPBE+D3", "program": "our DFT code", "run_in": "revPBE+D3", "as_run": ["Our DFT code strained the relaxed crystal, in revPBE+D3."], "in_general": "The cell is strained slightly along each independent direction, its atoms are relaxed, and the elastic constants are read from the stresses, in the ground state's own method and magnetic order. The moduli are Hill's means for a dense polycrystal at 0 K. They say how a perfect crystal gives at first, and nothing of when it yields or breaks. Our DFT code, VASP or ABINIT gives the forces and stresses, and our own scripts fit the constants to them. Outside our DFT code they also relax the atoms, and they correct VASP's stress for its cutoff."}, "notes": ["Our DFT code strained the relaxed crystal, in revPBE+D3."], "caution": "Some of these results are doubtful; see the notes after them.", "values": {"bulk_modulus_in_GPa": 181, "shear_modulus_in_GPa": 86, "Young's_modulus_in_GPa": 223}, "structure": {"cell": {"a": 5.072, "b": 3.333, "c": 5.478}, "sites": [["Ni", "4c", 0.0109, 0.25, 0.1855], ["Si", "4c", 0.1759, 0.25, 0.5865]], "relaxed_in": "revPBE+D3", "starting_structure": "a measured one from the Crystallography Open Database"}, "notes_on_the_results": {"notes": ["Elastic constants in GPa (atoms relaxed under strains of about 2%, x along a and y in the plane of a and b): C₁₁ = 294, C₁₂ = 181, C₁₃ = 89.2, C₂₂ = 242, C₂₃ = 171, C₃₃ = 243, C₄₄ = 128, C₅₅ = 148, C₆₆ = 153.", "A polycrystal, by Hill's mean: bulk modulus 181 GPa, shear modulus 86.1 GPa, Young's modulus 223 GPa, Poisson's ratio 0.29. The crystal is so anisotropic that the mean is only a rough guide, since Reuss's and Voigt's bounds put the shear modulus between 63.8 and 108 GPa."]}, "run_times": {"this_calculation": ["Our DFT code, revPBE+D3 relaxation in a fixed cell for the elastic constants, 6 runs (8 atoms, 3,640 k-points): from 49 s (4 steps) to 1.7 min (5 steps) on 16 vCPUs, summing to 7.2 min."]}}